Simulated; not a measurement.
{"formula": "Sr2Si5N8", "space_group": "Pmn2_1", "property": "Raman spectrum", "method": {"name": "harmonic modes at Γ, from force constants, Born charges and Raman tensors by perturbation theory in r²SCAN, with Placzek's formula for a powder's areas at 532 nm and 300 K, off resonance", "program": "The DFT code, with our own scripts for the modes, their symmetries and their areas", "known_error": "In our tests on 40 insulators, half of 110 measured Raman lines were met within 1.4%, and nine in ten within 7%; the line of largest area was the one that is measured strongest in 8 of 10 crystals (whose spectra we took from memory), and no efficiency was set against a measured one."}, "notes": ["Strongest means of largest area. Widths aren't calculated, and a narrow line may stand taller.", "Only a few kinds of bond are examined in naming a mode's motion, so it may also stretch others.", "The remaining notes are on the crystal's structure and ground state.", "The gap in r²SCAN is typically 20 to 30% too narrow, by our tests."], "caution": "Some of these results are doubtful; see the notes after them.", "structure": {"cell": {"a": 5.707, "b": 6.834, "c": 9.331}, "sites": [["Sr", "2a", 0, 0.117, 0], ["Sr", "2a", 0, 0.1285, 0.3682], ["Si", "2a", 0, 0.5801, 0.9071], ["Si", "2a", 0, 0.5982, 0.4663], ["Si", "2a", 0, 0.9453, 0.6907], ["Si", "4b", 0.2482, 0.6672, 0.1854], ["N", "2a", 0, 0.414, 0.5951], ["N", "2a", 0, 0.5746, 0.0965], ["N", "2a", 0, 0.8093, 0.8462], ["N", "2a", 0, 0.8255, 0.5299], ["N", "4b", 0.2473, 0.0872, 0.6964], ["N", "4b", 0.2494, 0.5559, 0.3573]], "relaxed_in": "r²SCAN", "starting_structure": "a calculated one from the Materials Project"}, "values": {"lines_allowed_by_symmetry": 87, "strongest_line_cm-1": 1159, "strongest_line_percent_of_area": 9, "strongest_line_efficiency_1e-9_per_cm_per_sr": 18, "total_efficiency_1e-9_per_cm_per_sr": 200, "lines": [{"frequency_cm-1": 50, "symmetry": "A2", "area_percent_of_strongest": 56, "kinetic_energy_and_motion": "Sr 57%, N 40%"}, {"frequency_cm-1": 86, "symmetry": "B2", "area_percent_of_strongest": 7, "kinetic_energy_and_motion": "Sr 95%"}, {"frequency_cm-1": 92, "symmetry": "A1", "area_percent_of_strongest": 38, "kinetic_energy_and_motion": "Sr 82%"}, {"frequency_cm-1": 103, "symmetry": "A2", "area_percent_of_strongest": 18, "kinetic_energy_and_motion": "Sr 58%, N 36%"}, {"frequency_cm-1": 103, "symmetry": "B1", "area_percent_of_strongest": 6, "kinetic_energy_and_motion": "Sr 44%, N 38%, Si 18%"}, {"frequency_cm-1": 116, "symmetry": "B1", "area_percent_of_strongest": 33, "kinetic_energy_and_motion": "N 62%, Sr 28%"}, {"frequency_cm-1": 120, "symmetry": "A1", "area_percent_of_strongest": 74, "kinetic_energy_and_motion": "Sr 82%"}, {"frequency_cm-1": 122, "symmetry": "B2", "area_percent_of_strongest": 2, "kinetic_energy_and_motion": "Sr 95%"}, {"frequency_cm-1": 133, "symmetry": "A2", "area_percent_of_strongest": 2, "kinetic_energy_and_motion": "Sr 73%, N 22%"}, {"frequency_cm-1": 136, "symmetry": "B1", "area_percent_of_strongest": 24, "kinetic_energy_and_motion": "Sr 82%"}, {"frequency_cm-1": 143, "symmetry": "A1", "area_percent_of_strongest": 78, "kinetic_energy_and_motion": "Sr 84%"}, {"frequency_cm-1": 153, "symmetry": "A1", "area_percent_of_strongest": 51, "kinetic_energy_and_motion": "Sr 93%"}, {"frequency_cm-1": 155, "symmetry": "B2", "area_percent_of_strongest": 9, "kinetic_energy_and_motion": "Sr 80%"}, {"frequency_cm-1": 169, "symmetry": "B2", "area_percent_of_strongest": 1, "kinetic_energy_and_motion": "Sr 71%"}, {"frequency_cm-1": 193, "symmetry": "B1", "area_percent_of_strongest": 4, "kinetic_energy_and_motion": "N 78%, Si 20%"}, {"frequency_cm-1": 195, "symmetry": "A2", "area_percent_of_strongest": 55, "kinetic_energy_and_motion": "N 57%, Si 35%"}, {"frequency_cm-1": 210, "symmetry": "A1", "area_percent_of_strongest": 13, "kinetic_energy_and_motion": "Si 47%, N 47%"}, {"frequency_cm-1": 227, "symmetry": "B2", "area_percent_of_strongest": "<1", "kinetic_energy_and_motion": "N 63%, Si 30%"}, {"frequency_cm-1": 236, "symmetry": "A2", "area_percent_of_strongest": "<1", "kinetic_energy_and_motion": "N 51%, Si 48%"}, {"frequency_cm-1": 272, "symmetry": "A1", "area_percent_of_strongest": 4, "kinetic_energy_and_motion": "N 71%, Si 24%"}, {"frequency_cm-1": 273, "symmetry": "A2", "area_percent_of_strongest": 11, "kinetic_energy_and_motion": "Si 52%, N 47%"}, {"frequency_cm-1": 287, "symmetry": "A1", "area_percent_of_strongest": 5, "kinetic_energy_and_motion": "Si 55%, N 44%"}, {"frequency_cm-1": 288, "symmetry": "B1", "area_percent_of_strongest": "<1", "kinetic_energy_and_motion": "N 60%, Si 39%"}, {"frequency_cm-1": 310, "symmetry": "B2", "area_percent_of_strongest": 61, "kinetic_energy_and_motion": "N 72%, Si 24%"}, {"frequency_cm-1": 323, "symmetry": "A2", "area_percent_of_strongest": 2, "kinetic_energy_and_motion": "N 89%"}, {"frequency_cm-1": 336, "symmetry": "A1", "area_percent_of_strongest": 20, "kinetic_energy_and_motion": "Si 53%, N 46%"}, {"frequency_cm-1": 338, "symmetry": "B1", "area_percent_of_strongest": 6, "kinetic_energy_and_motion": "Si 68%, N 32%"}, {"frequency_cm-1": 350, "symmetry": "B1", "area_percent_of_strongest": "<1", "kinetic_energy_and_motion": "N 59%, Si 40%"}, {"frequency_cm-1": 353, "symmetry": "A2", "area_percent_of_strongest": 7, "kinetic_energy_and_motion": "Si 54%, N 45%"}, {"frequency_cm-1": 358, "symmetry": "A1", "area_percent_of_strongest": 21, "kinetic_energy_and_motion": "N 65%, Si 34%"}, {"frequency_cm-1": 364, "symmetry": "B2", "area_percent_of_strongest": 9, "kinetic_energy_and_motion": "N 55%, Si 44%"}, {"frequency_cm-1": 371, "symmetry": "B2", "area_percent_of_strongest": "<1", "kinetic_energy_and_motion": "N 67%, Si 32%"}, {"frequency_cm-1": 382, "symmetry": "B1", "area_percent_of_strongest": 7, "kinetic_energy_and_motion": "N 60%, Si 40%"}, {"frequency_cm-1": 389, "symmetry": "B2", "area_percent_of_strongest": 3, "kinetic_energy_and_motion": "N 51%, Si 48%"}, {"frequency_cm-1": 389, "symmetry": "B1", "area_percent_of_strongest": 3, "kinetic_energy_and_motion": "N 62%, Si 37%"}, {"frequency_cm-1": 396, "symmetry": "A2", "area_percent_of_strongest": "<1", "kinetic_energy_and_motion": "N 51%, Si 47%"}, {"frequency_cm-1": 405, "symmetry": "A1", "area_percent_of_strongest": 25, "kinetic_energy_and_motion": "N 54%, Si 45%"}, {"frequency_cm-1": 414, "symmetry": "A1", "area_percent_of_strongest": 6, "kinetic_energy_and_motion": "N 77%, Si 23%"}, {"frequency_cm-1": 424, "symmetry": "A2", "area_percent_of_strongest": 2, "kinetic_energy_and_motion": "N 59%, Si 41%"}, {"frequency_cm-1": 425, "symmetry": "B2", "area_percent_of_strongest": 10, "kinetic_energy_and_motion": "Si 52%, N 48%"}, {"frequency_cm-1": 452, "symmetry": "B2", "area_percent_of_strongest": 4, "kinetic_energy_and_motion": "Si 76%, N 24%"}, {"frequency_cm-1": 461, "symmetry": "A2", "area_percent_of_strongest": 1, "kinetic_energy_and_motion": "Si 58%, N 42%"}, {"frequency_cm-1": 471, "symmetry": "B1", "area_percent_of_strongest": 1, "kinetic_energy_and_motion": "N 61%, Si 38%"}, {"frequency_cm-1": 474, "symmetry": "B2", "area_percent_of_strongest": "<1", "kinetic_energy_and_motion": "N 60%, Si 39%"}, {"frequency_cm-1": 487, "symmetry": "B2", "area_percent_of_strongest": 4, "kinetic_energy_and_motion": "N 64%, Si 36%"}, {"frequency_cm-1": 496, "symmetry": "A1", "area_percent_of_strongest": 77, "kinetic_energy_and_motion": "N 83%, Si 16%"}, {"frequency_cm-1": 510, "symmetry": "A1", "area_percent_of_strongest": 3, "kinetic_energy_and_motion": "N 70%, Si 30%"}, {"frequency_cm-1": 550, "symmetry": "B2", "area_percent_of_strongest": "<1", "kinetic_energy_and_motion": "Si 56%, N 44%"}, {"frequency_cm-1": 567, "symmetry": "B2", "area_percent_of_strongest": 6, "kinetic_energy_and_motion": "N 54%, Si 46%"}, {"frequency_cm-1": 574, "symmetry": "A1", "area_percent_of_strongest": 33, "kinetic_energy_and_motion": "N 62%, Si 38%"}, {"frequency_cm-1": 591, "symmetry": "A2", "area_percent_of_strongest": 8, "kinetic_energy_and_motion": "Si 80%, N 19%"}, {"frequency_cm-1": 607, "symmetry": "B2", "area_percent_of_strongest": "<1", "kinetic_energy_and_motion": "N 63%, Si 37%"}, {"frequency_cm-1": 642, "symmetry": "A1", "area_percent_of_strongest": "<1", "kinetic_energy_and_motion": "Si 64%, N 36%"}, {"frequency_cm-1": 649, "symmetry": "B1", "area_percent_of_strongest": 4, "kinetic_energy_and_motion": "Si 95%"}, {"frequency_cm-1": 658, "symmetry": "A1", "area_percent_of_strongest": 12, "kinetic_energy_and_motion": "Si 85%"}, {"frequency_cm-1": 694, "symmetry": "A1", "area_percent_of_strongest": 16, "kinetic_energy_and_motion": "Si 81%, N 19%"}, {"frequency_cm-1": 703, "symmetry": "B2", "area_percent_of_strongest": "<1", "kinetic_energy_and_motion": "Si 66%, N 34%"}, {"frequency_cm-1": 718, "symmetry": "A1", "area_percent_of_strongest": "<1", "kinetic_energy_and_motion": "Si 72%, N 28%; stretches Si–N"}, {"frequency_cm-1": 726, "symmetry": "A2", "area_percent_of_strongest": 1, "kinetic_energy_and_motion": "Si 57%, N 43%; stretches Si–N"}, {"frequency_cm-1": 729, "symmetry": "B1", "area_percent_of_strongest": "<1", "kinetic_energy_and_motion": "Si 58%, N 42%; stretches Si–N"}, {"frequency_cm-1": 746, "symmetry": "B2", "area_percent_of_strongest": 9, "kinetic_energy_and_motion": "Si 68%, N 32%; stretches Si–N"}, {"frequency_cm-1": 755, "symmetry": "A1", "area_percent_of_strongest": 69, "kinetic_energy_and_motion": "N 56%, Si 44%"}, {"frequency_cm-1": 760, "symmetry": "B2", "area_percent_of_strongest": 1, "kinetic_energy_and_motion": "Si 55%, N 45%; stretches Si–N"}, {"frequency_cm-1": 766, "symmetry": "B1", "area_percent_of_strongest": "<1", "kinetic_energy_and_motion": "N 80%, Si 20%; stretches Si–N"}, {"frequency_cm-1": 796, "symmetry": "A2", "area_percent_of_strongest": "<1", "kinetic_energy_and_motion": "N 74%, Si 26%; stretches Si–N"}, {"frequency_cm-1": 799, "symmetry": "B1", "area_percent_of_strongest": 5, "kinetic_energy_and_motion": "N 70%, Si 30%; stretches Si–N"}, {"frequency_cm-1": 800, "symmetry": "A1", "area_percent_of_strongest": 3, "kinetic_energy_and_motion": "N 75%, Si 25%; stretches Si–N"}, {"frequency_cm-1": 802, "symmetry": "A2", "area_percent_of_strongest": 3, "kinetic_energy_and_motion": "N 79%, Si 21%; stretches Si–N"}, {"frequency_cm-1": 820, "symmetry": "B1", "area_percent_of_strongest": 1, "kinetic_energy_and_motion": "N 80%, Si 20%; stretches Si–N"}, {"frequency_cm-1": 825, "symmetry": "A2", "area_percent_of_strongest": 17, "kinetic_energy_and_motion": "N 76%, Si 24%; stretches Si–N"}, {"frequency_cm-1": 857, "symmetry": "A1", "area_percent_of_strongest": 3, "kinetic_energy_and_motion": "N 82%, Si 18%; stretches Si–N"}, {"frequency_cm-1": 885, "symmetry": "A2", "area_percent_of_strongest": 2, "kinetic_energy_and_motion": "N 87%; stretches Si–N"}, {"frequency_cm-1": 888, "symmetry": "B2", "area_percent_of_strongest": "<1", "kinetic_energy_and_motion": "N 85%; stretches Si–N"}, {"frequency_cm-1": 889, "symmetry": "B1", "area_percent_of_strongest": 2, "kinetic_energy_and_motion": "N 91%; stretches Si–N"}, {"frequency_cm-1": 900, "symmetry": "B2", "area_percent_of_strongest": 2, "kinetic_energy_and_motion": "N 76%, Si 24%; stretches Si–N"}, {"frequency_cm-1": 928, "symmetry": "B2", "area_percent_of_strongest": 8, "kinetic_energy_and_motion": "N 81%, Si 19%; stretches Si–N"}, {"frequency_cm-1": 932, "symmetry": "A1", "area_percent_of_strongest": 4, "kinetic_energy_and_motion": "N 84%, Si 16%; stretches Si–N"}, {"frequency_cm-1": 955, "symmetry": "A1", "area_percent_of_strongest": 2, "kinetic_energy_and_motion": "N 85%; stretches Si–N"}, {"frequency_cm-1": 983, "symmetry": "B2", "area_percent_of_strongest": "<1", "kinetic_energy_and_motion": "N 78%, Si 22%; stretches Si–N"}, {"frequency_cm-1": 1004, "symmetry": "B1", "area_percent_of_strongest": "<1", "kinetic_energy_and_motion": "N 81%, Si 19%; stretches Si–N"}, {"frequency_cm-1": 1005, "symmetry": "A2", "area_percent_of_strongest": 7, "kinetic_energy_and_motion": "N 81%, Si 19%; stretches Si–N"}, {"frequency_cm-1": 1014, "symmetry": "A1", "area_percent_of_strongest": "<1", "kinetic_energy_and_motion": "N 83%, Si 17%; stretches Si–N"}, {"frequency_cm-1": 1058, "symmetry": "B2", "area_percent_of_strongest": "<1", "kinetic_energy_and_motion": "N 80%, Si 20%; stretches Si–N"}, {"frequency_cm-1": 1091, "symmetry": "A1", "area_percent_of_strongest": "<1", "kinetic_energy_and_motion": "N 83%, Si 17%; stretches Si–N"}, {"frequency_cm-1": 1120, "symmetry": "B2", "area_percent_of_strongest": "<1", "kinetic_energy_and_motion": "N 83%, Si 17%; stretches Si–N"}, {"frequency_cm-1": 1137, "symmetry": "B2", "area_percent_of_strongest": 2, "kinetic_energy_and_motion": "N 82%, Si 18%; stretches Si–N"}, {"frequency_cm-1": 1159, "symmetry": "A1", "area_percent_of_strongest": 100, "kinetic_energy_and_motion": "N 81%, Si 19%; stretches Si–N"}], "optical_modes_by_where_symmetry_allows_them": {"Raman": "18A2", "Raman and infrared": "26A1 + 17B1 + 26B2"}, "mean_electronic_permittivity": 4.27}, "ground_state": {"method": "r²SCAN", "program": "dft", "energy_above_hull_meV_per_atom": 0, "magnetic_order": "none"}, "notes_on_the_results": {"notes": ["The line at 143 cm⁻¹ is 78% as strong as the strongest, so the calculation's error could make them change places.", "In the vibration at 1159 cm⁻¹, with the largest move of an atom taken as 0.1 Å, the first-order changes of length include −0.10 to +0.13 Å for Si–N (1.66 to 1.78 Å long, and changing most at 1.66) and −0.03 to 0.00 Å for Sr–N (2.55 to 2.97 Å long, and changing most at 2.55).", "For the three strongest lines, the sites with at least 15% of the kinetic energy are: N4 (36%), N3 (26%) and N5 (19%) in the A1 line at 1159 cm⁻¹; Sr2 (71%) in the A1 line at 143 cm⁻¹; N4 (33%), N2 (21%) and N3 (16%) in the A1 line at 496 cm⁻¹. An element's sites are numbered in the structure's order.", "Polar modes are given at their transverse frequencies, with only the Raman area that is scattered within about 15 cm⁻¹ of those. Their longitudinal and oblique waves scatter at other frequencies, up to 1182 cm⁻¹, and are left out of the lines, the total and the shares.", "A separate calculation of its harmonic spectrum, by frozen waves, found no imaginary mode at its own wavevectors."]}, "run_times": {"this_property": ["r²SCAN DFPT Γ-point phonons, permittivity and Born charges with their ground state (30 atoms, 36 k-points, further k-points of its own for the field's response): 1.9 min on 16 vCPUs (AMD EPYC).", "r²SCAN DFPT Raman tensors and χ⁽²⁾ with their ground state (30 atoms, 18 k-points, 36-point k-mesh for the density and further k-points of its own for the field's response): 2.6 min on 16 vCPUs (AMD EPYC).", "Together these used 72 vCPU-minutes."]}}